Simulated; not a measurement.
{"formula": "Ca2InTaO6", "space_group": "P2_1/c", "property": "relaxed structure and formation energy", "method": {"name": "r²SCAN", "program": "dft", "known_error": "On oxides and halides in our tests, it missed measured formation enthalpies by 0.07 eV per atom and volumes by 1% on average. Its competing phases and elements may have used one too. Put on one zero, their energies agreed within 0.13 meV per atom in nine of ten, but about one magnetic run in fifty ended in another state."}, "notes": ["A learned potential took the relaxation's first steps, and DFT finished it. No distortion of lower symmetry was looked for, except any that an order of spins or orbitals brings, so the crystal may be unstable against one.", "The values with spin–orbit coupling rest on a further run, with no atom moved. All the others leave it out.", "The hull is built from a list of measured and predicted phases of these elements, in the same method. Most of those were relaxed by a learned potential and then loosely by DFT, which in a few left the potential's cell as it was.", "In our tests the cohesive energies of 22 transition metals missed by 0.4 eV per atom on average, and a compound carries its elements' errors in proportion.", "A label such as O1 counts that element's sites, in the structure's order.", "The formation energy is relative to fcc Ca, tetragonal In, bcc Ta and O₂ molecules.", "Our list of phases has no other structure of this formula, so none was compared.", "The relaxed crystal is itself among the listed phases, one from the Materials Project.", "In a wide-gap oxide of Ti, V, Nb, Ta, Mo or W, the gap in r²SCAN is typically 0 to 15% below the measured edge of absorption, by our tests."], "structure": {"cell": {"a": 5.514, "b": 5.718, "c": 9.634, "beta": 124.73}, "sites": [["Ca", "4e", 0.2329, 0.0544, 0.7472], ["In", "2a", 0, 0, 0], ["Ta", "2d", 0.5, 0, 0.5], ["O", "4e", 0.157, 0.1898, 0.4488], ["O", "4e", 0.2549, 0.7126, 0.4404], ["O", "4e", 0.3667, 0.0405, 0.2611]], "relaxed_in": "r²SCAN", "before_relaxation": {"source": "a calculated one from the Materials Project", "space_group": "P2_1/c", "cell": {"a": 5.574, "b": 5.776, "c": 9.758, "beta": 124.81}, "sites": [["Ca", "4e", 0.2356, 0.0553, 0.75], ["In", "2a", 0, 0, 0], ["Ta", "2d", 0.5, 0, 0.5], ["O", "4e", 0.1554, 0.1891, 0.4464], ["O", "4e", 0.2574, 0.7115, 0.4414], ["O", "4e", 0.3686, 0.039, 0.2618]]}}, "values": {"formation_energy_eV_per_atom": -2.981, "energy_above_hull_meV_per_atom": 0, "cohesive_energy_eV_per_atom": 6.14, "band_gap_eV": 4.61, "gap_is_direct": false, "least_direct_gap_eV": 4.79, "density_g_per_cm3": 6.28, "volume_Å3_per_atom": 12.48, "magnetic_order": "none", "formation_energy_with_spin_orbit_eV_per_atom": -2.979, "band_gap_with_spin_orbit_eV": 4.59, "least_direct_gap_with_spin_orbit_eV": 4.76, "dimensions_of_bonding": 3, "is_polar": false, "nearest_neighbours_Å": {"Ta–O": 1.98, "In–O": 2.15, "Ca–O": 2.32}, "neighbours": {"Ca": "8 O at 2.32 to 2.86 Å [1 more O at 3.31 Å]", "In": "6 O (2 at 2.15, 2 at 2.16 and 2 at 2.17 Å) [InO₆ octahedron, angles 87 to 93°]", "Ta": "6 O (2 at 1.98 and 4 at 1.99 Å) [TaO₆ octahedron]", "O1": "1 Ta at 1.98 Å, 1 In at 2.15 Å and 3 Ca (1 at 2.35, 1 at 2.65 and 1 at 2.77 Å)", "O2": "1 Ta at 1.99 Å, 1 In at 2.17 Å and 3 Ca (1 at 2.36, 1 at 2.60 and 1 at 2.86 Å)", "O3": "1 Ta at 1.99 Å, 1 In at 2.16 Å and 2 Ca at 2.32 and 2.41 Å"}, "shortest_distances_of_other_pairs_Å": {"Ca–In": 3.21, "Ca–Ta": 3.24, "Ca–Ca": 3.86, "In–Ta": 3.96}, "lowest_mixture_of_other_formulas": [{"formula": "Ca4Ta2O9", "space_group": "P2_1/c", "share_of_atoms": 0.75, "formation_energy_eV_per_atom": -3.342, "structure_is_from": "the Materials Project"}, {"formula": "In2O3", "space_group": "Ia-3", "share_of_atoms": 0.25, "formation_energy_eV_per_atom": -1.851, "structure_is_from": "the Materials Project"}], "energy_above_that_mixture_meV_per_atom": -12}, "notes_on_the_results": {"notes": ["Through its 8 O, Ca shares faces with 1 In and 1 Ta, edges with 4 Ca, 2 In and 2 Ta, and corners with 6 Ca, 1 In and 1 Ta. Through its 6 O, In shares faces with 2 Ca, edges with 4 Ca, and corners with 2 Ca and 6 Ta. Through its 6 O, Ta shares faces with 2 Ca, edges with 4 Ca, and corners with 2 Ca and 6 In.", "No moments survive from a start with parallel spins.", "The band gap is indirect, from a point near k = (0.25, 0.32, −0.36) to Γ. The least direct gap lies at Γ. Here k is in the reciprocal axes of the conventional cell."]}, "run_times": {"relaxation_and_ground_state": ["The learned potential PET-MAD, first guess at the structure, which DFT may not use (20 atoms): 12 s on 4 vCPUs (AMD EPYC).", "r²SCAN single point, 2 runs (20 atoms): 10 s (24 k-points) and 15 s (36 k-points, spin-polarised) on 4 vCPUs (AMD EPYC).", "r²SCAN single point (20 atoms, 150 k-points): 11 s on 16 vCPUs (AMD EPYC).", "r²SCAN relaxation (20 atoms, 36 k-points, 4 steps): 7 s on 16 vCPUs (AMD EPYC).", "r²SCAN single point with band energies, 2 runs (20 atoms, 36 k-points): 10 s (bands at 92 k-points) and 11 s (bands at 42 k-points) on 16 vCPUs (AMD EPYC).", "r²SCAN single point with band energies (20 atoms, 36 k-points, bands at 17 k-points): 14 s on 4 vCPUs (AMD EPYC).", "r²SCAN+SOC single point with band energies (20 atoms, 24 k-points, bands at 13 k-points): 19 s on 16 vCPUs (AMD EPYC).", "Together these used 19 vCPU-minutes."]}}